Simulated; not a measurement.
{"formula": "Sc5Si3", "space_group": "P6_3/mcm", "property": "surface energy and work function", "of": {"face": "(1 0 -1 1)", "termination": "half a plane of Sc, with Si at 0.64 Å beneath it as cut"}, "method": {"name": "r²SCAN on a slab", "program": "dft", "known_error": "In our r²SCAN tests, work functions were 0.2 eV too low on average and up to 0.7 (37 faces of 16 crystals), and five elements' mean surface energies within 21% of measurement; compounds' are untested."}, "notes": ["The surface stress is rough: in our test on one face of a metal, it went from 0.8 to 1.9 N/m with the mesh and the thickness.", "The cut leaves half of one plane on each side, and a face that ends in a whole plane can have very different values.", "The cut breaks 25.4 Sc–Sc (2.92 to 3.49 Å) and 24.0 Sc–Si (2.72 to 3.15 Å) bonds per nm², for the two new faces together.", "The slab is bare and stoichiometric. A learned potential (PET-OMat) chose its cut and starting positions, from which r²SCAN relaxed it. A reconstruction may have been missed, and no other thickness was tried."], "caution": "The crystal's structure or ground state is in some doubt; see the notes after the results.", "values": {"surface_energy_J_per_m2": 1.65, "work_function_eV": 3.17, "tensile_surface_stress_averaged_over_directions_N_per_m": 1.0, "outer_atoms_move_out_from_slab_middle_A": {"Sc": -0.27}}, "structure": {"cell": {"a": 7.888, "c": 5.834}, "sites": [["Sc", "4d", "1/3", "2/3", 0], ["Sc", "6g", 0.242, 0, 0.25], ["Si", "6g", 0.6057, 0, 0.25]], "relaxed_in": "r²SCAN", "starting_structure": "a calculated one from the Materials Project", "slab": {"atoms": 96, "thickness_A": 13.3, "surface_cell": {"a": 9.81, "b": 14.86, "gamma": 76.5}}}, "ground_state": {"method": "r²SCAN", "program": "dft", "energy_above_hull_meV_per_atom": 0, "magnetic_order": "none"}, "notes_on_the_results": {"notes": ["Relaxing forms new Si–Si bonds of 2.54 Å.", "Another cut of this face gives 1.67 J/m², as the mean of its two sides.", "Another cut of this face gives 1.66 J/m².", "The remaining notes are on the crystal's structure and ground state.", "Learned potentials relaxed some other structures of this formula and put them higher, and DFT didn't calculate them, so one may still be lower."]}, "run_times": {"this_property": ["The learned potential PET-OMat, first guess at the structure, which DFT may not use (16 atoms): 9 s on 4 vCPUs (Intel Xeon).", "The learned potential PET-OMat, screening and relaxations of candidate slabs, 3 runs (at most 112 atoms): from 62 s (1 face) to 4.8 min (12 faces) on 16 vCPUs (AMD EPYC), summing to 7.4 min.", "r²SCAN relaxation in a fixed cell, 6 runs (cell with vacuum): from 81 s (32 atoms, 25 k-points, 4 steps) to 43 min (96 atoms, 12 k-points, 8 steps) on 16 vCPUs, summing to 73 min.", "r²SCAN single point, 10 runs: from 11 s (16 atoms, 588 k-points) to 19 min (96 atoms, 24 k-points, cell with vacuum) on 16 vCPUs (Intel Xeon), summing to 31 min.", "Together these used 30 vCPU-hours.", "These runs were for 6 cuts of its faces together."]}}